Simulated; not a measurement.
{"formula": "PbSe", "space_group": "I4/mmm", "property": "one free layer's structure and bands, and the energy to peel it off the crystal", "method": {"name": "r²SCAN+rVV10, with HSE06 for the gap that is marked so", "program": "dft", "known_error": "In our tests its exfoliation energies lay within the wide scatter of measurements for three crystals and 35% under the one measurement for a fourth, the gaps of 11 monolayers were on average a fifth narrower than tunnelling spectra give on a substrate (which itself narrows them), and the ionisation energies of three dichalcogenides were within 0.15 eV of the usual values on a substrate, so that with the narrow gaps their affinities came out 0.4 to 0.6 eV too large, while wide-gap BN's ionisation energy was 1.5 eV too small. Those tests were all without HSE06."}, "notes": ["The layer's other figures leave out spin–orbit coupling.", "The layer was relaxed with about 14 Å of vacuum between its images, keeping its symmetry, and wasn't tested for distortions or unstable vibrations. Its cell is converged to about 0.3% by its stress, with any steps made between relaxations in fixed cells.", "The space group and the ground state are the bulk crystal's, as are the sizes of the errors in the later notes, though their warnings about the method hold for the layer too.", "The remaining notes are on the crystal's structure and ground state.", "With spin–orbit coupling a gap in r²SCAN+rVV10 is usually too narrow, so it needn't be nearer the real one than the gap without."], "caution": "Some of these results are doubtful; see the notes after them.", "structure": {"free_layer": {"layer_group_in_its_standard_setting": "p4/nmm", "cell": {"a": 4.36, "b": 4.36, "gamma": 90.0}, "columns": ["element", "x", "y", "height_Å"], "atoms": [["Pb", 0.0, 0.0, -1.414], ["Pb", 0.5, 0.5, 1.414], ["Se", 0.5, 0.5, -1.371], ["Se", 0.0, 0.0, 1.371]], "relaxed_in": "r²SCAN+rVV10"}, "bulk_crystal": {"cell": {"a": 4.348, "c": 13.076}, "sites": [["Pb", "4e", 0, 0, 0.1408], ["Se", "4e", 0, 0, 0.354]], "relaxed_in": "r²SCAN+rVV10", "starting_structure": "a calculated one from the Alexandria database"}}, "values": {"exfoliation_energy_meV_per_Å2": 16.7, "exfoliation_energy_meV_per_atom": 79, "exfoliation_energy_from_a_better_stacking_meV_per_Å2": 30.4, "layer_band_gap_eV": 1.66, "layer_gap_is_direct": true, "layer_valence_top_at": "a point 0.9 of the way from Γ to X", "layer_conduction_bottom_at": "a point 0.9 of the way from Γ to X", "layer_band_gap_hse06_eV": 1.86, "layer_band_gap_with_spin_orbit_eV": 1.17, "layer_ionisation_energy_eV": 4.6, "layer_electron_affinity_eV": 2.94, "layer_magnetic_order": "none", "layer_thickness_between_outermost_nuclei_Å": 2.83, "layer_strain_when_freed_percent": 0.3, "layer_spacing_in_the_crystal_Å": 6.54, "shortest_contact_between_layers_Å": 3.68}, "ground_state": {"method": "r²SCAN+rVV10", "program": "dft", "energy_above_hull_meV_per_atom": 93, "magnetic_order": "none"}, "notes_on_the_results": {"notes": ["By an estimate from runs of rigid layers, the crystal would gain 13.7 meV/Å² by sliding its layers to another stacking.", "Where the edges lie is less sure than the gap, since other valleys may come close.", "In HSE06, by the DFT code, at the same positions and without spin–orbit coupling, the layer's gap is 1.86 eV, direct or nearly so. The crystal's gap in HSE06 is 1.00 eV.", "In the DFT code's r²SCAN+rVV10, the layer's gap is 1.17 eV with spin–orbit coupling and 1.66 eV without.", "The shortest contact between the crystal's layers is Pb–Pb, which may be partly a chemical bond, unlike those in the van der Waals crystals of our tests.", "The remaining notes are on the crystal's structure and ground state.", "The crystal lies 93 meV per atom above another structure of this formula, a measured one (COD 9011360) in space group Fm-3m.", "Spin–orbit coupling narrows the gap in r²SCAN+rVV10 little, if at all. In our tests on such compounds of Pb, Bi or Po, that gap was typically 20 to 30% narrower than HSE06's, which may itself be too wide."]}, "run_times": {"this_property": ["r²SCAN+rVV10 single point, 28 runs (4 atoms): from 6 s (36 k-points, cell with vacuum) to 18 s (294 k-points) on 4 vCPUs (AMD EPYC), summing to 6.1 min.", "r²SCAN+rVV10 relaxation in a fixed cell, 3 runs (4 atoms, 49 k-points, cell with vacuum, 4 steps): 10 to 11 s each on 4 vCPUs (AMD EPYC), summing to 31 s.", "r²SCAN+rVV10 single point with band energies, 12 runs (4 atoms, cell with vacuum): from 7 s (32 k-points, bands at 17 k-points) to 12 s (36 k-points, bands at 40 k-points) on 4 vCPUs (AMD EPYC), summing to 1.9 min.", "HSE06 single point with band energies, 2 runs (4 atoms): 14 s (36 k-points, bands at 4 k-points) and 15 s (147 k-points, bands at 7 k-points) on 16 vCPUs (AMD EPYC).", "r²SCAN+rVV10+SOC single point with band energies, 2 runs (4 atoms, 32 k-points, cell with vacuum): 7 s (bands at 15 k-points) and 8 s (with a search for the band edges over many further k-points) on 16 vCPUs (AMD EPYC).", "Together these used 46 vCPU-minutes."]}}